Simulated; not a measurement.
{"property": "local vibrational modes of a defect", "host": "bulk hexagonal BN", "formula": "BN", "defect": "a vacancy of B paired with an interstitial H", "symbol": "v_B–H_i", "charge": "0", "space_group_of_the_host": "P6_3/mmc", "series": ["Local modes of an interstitial H paired with another defect, in bulk hexagonal BN", "Local modes of v_B–H_i in bulk hexagonal BN, by charge", "Local modes of v_B–H_i(0) across hosts"], "method": "Every value is calculated by DFT, and not measured, in the plane-wave PAW program VASP 6.6.1, and is in the meta-GGA r²SCAN unless it's under another method's name. The cell has 96 sites, on the measured lattice (Wyckoff, Crystal Structures, volume 1, 1963), with one mean-value k-point, a cutoff of 500 eV and the PAW files B_GW, H_GW and N_GW_new. Each run began with a rough one in PBEsol. The form and spin that it starts from were the lowest at this charge in HSE06, in a search of many sites, shapes and spins in our DFT code, on an earlier build, in which this charge is stable for some Fermi levels. That leaves out states whose carrier spreads into the host's bands. Such a search misses a lower form in about 4% of cases. r²SCAN relaxed that start, and moved the light atom (H#1) by ±0.02 Å along three axes. The other force constants began as the perfect supercell's in r²SCAN, with guessed springs for new bonds. Those that a local mode needs were then calculated, by further moves along it, until at least 95% of it lay along calculated moves. That analysis is by our own code. To compare methods, the screened hybrid HSE06 and the GGAs PBEsol and RPBE were each set to relax the defect in that cell, and to move it there along the highest of those modes, up to three (only the highest of a degenerate set), allowing for a small change in their shape. All keep that one lattice. Each method's own would change its values. A stretch's anharmonic levels solve Schrödinger's equation on r²SCAN's curve along that mode alone. That leaves out its coupling to bends, rotation and the neighbours' own motion, which matters most for H between two atoms or in a strong hydrogen bond. There is no dispersion term, spin–orbit coupling, temperature or zero-point expansion of the lattice.", "lab_check": "For modes of H, r²SCAN passed a check against 43 measured lines, mostly stretches, in Si, Ge, III–V and II–VI compounds and oxides. Taking the anharmonic fundamental where one is given, it was 3.3% off on average and 12% at worst, and its changes between defects in one host were 15% off, with the right sign in all 61 that were over 3%. Ten of those stretches have only a harmonic value, which was 5% too high on average. With the same anharmonic shifts, HSE06 was about 4% off (mostly too high), PBEsol 6% (mostly too low) and RPBE 3%. Over both H and heavier atoms, 45 isotope shifts were 4.6% off. Most of the measured lines were read in abstracts, reviews and tables, and no mode in a gap of the host's bands was among them.", "known_error": "In 95 defects in oxides, nitrides and other crystals with wide gaps, a cell of about twice this size changed local modes by 0.5% on average and 2.6% at most, but for one that relaxed otherwise. A 2×2×2 k-mesh changed those of about 120 defects by 0.2% on average and 3% at most. Harder PAW files at 950 eV changed 115 defects' modes by 0.5% on average and 7% at most. Moving every atom changed three defects' by at most 0.2%. A mode near a band's edge can count as local in one cell and not in another, and one can be missed if it's weakly localised, above all in a gap, or if it lies mostly on a displaced neighbour. Under 1,000 cm⁻¹ HSE06's values, which come from its forces, are now and then rough. ", "definitions": "A local mode here lies outside the perfect crystal's phonon bands (over 1% above their top, or in a gap and 2.5% clear of them), and has at least 30% of its kinetic energy on the light atoms and their neighbours. The defect's other atoms may have modes of their own, which are given apart, and only where they were calculated and lie over 2% above the bands. The point group is that of the atoms within about 3 Å of the defect, to 0.05 Å. Modes that it makes degenerate are given as one, at their mean, since the cell's shape and its k-points can split them, and can lower the point group too. Wavenumbers are harmonic unless they're called anharmonic, and are for each element's commonest isotope. Whether a mode shows in infrared absorption or Raman scattering isn't calculated. A light atom's force constants and own wavenumbers are with every other atom held, along its three principal axes, and aren't lines of a spectrum. Its quartiles are those of the wavenumbers among which its kinetic energy along that axis is shared once all atoms move. Inside the host's bands these are rough, since they rest mostly on the perfect crystal's force constants, and are no sharp lines. A small v is a vacancy.", "structure_in_r²SCAN": {"shape": "One H lies between the sites, with 1 N at 1.02 Å. A 3-fold site of B is empty, 0.53 Å from the H.", "point_group": "Cs", "atoms_Å": {"H#1": "0.000 0.000 0.000", "N#2": "-0.880 0.511 0.041", "N#3": "0.440 -1.886 0.160", "N#4": "1.857 0.567 0.121"}, "largest_force_left_eV/Å": 0.005}, "electrons_in_r²SCAN": {"net_spin_μB": 2, "moments_in_the_atoms'_spheres_μB": {"N#2": 0.08, "N#3": 0.63, "N#4": 0.64}, "least_gap_within_one_spin_at_the_k_point_eV": 0.97, "energies_of_other_net_spins_above_it_unrelaxed_eV": {"0 μB, with every electron paired (opposed spins weren't tried, and may lie lower)": 0.84, "4 μB": 5.16}}, "top_of_the_host's_phonon_bands_in_r²SCAN": "1541 cm⁻¹, from the force constants of a perfect cell of 168 sites. Those lack the long-range field of the longest longitudinal optical waves, which may lie higher, or in a gap. Without that field a gap among the optical bands can also close, and a mode in it then isn't listed.", "local_modes": [{"r²SCAN_wavenumber_cm⁻¹": 3323, "degeneracy": 1, "lies": "116% above the host's phonon bands", "motion": "It mainly stretches N#2–H#1.", "shares_of_its_kinetic_energy": {"H#1": 0.93, "N#2": 0.07}, "moves_for_a_longest_of_1": {"H#1": "0.86 -0.50 -0.04", "N#2": "-0.06 0.04 0.00"}, "changes_of_bonds_with_those_moves": {"H#1–N#2": 1.07}, "direction_of_H#1's_move": "88° from the c axis", "isotopes_in_r²SCAN": [{"change": "D in place of H at H#1", "wavenumber_cm⁻¹": 2433, "shift_cm⁻¹": -889.2, "ratio_of_H's_to_D's": 1.365}, {"change": "¹⁵N in place of ¹⁴N at N#2", "wavenumber_cm⁻¹": 3315, "shift_cm⁻¹": -7.5}], "anharmonic_in_r²SCAN": {"fundamental_cm⁻¹": 3073, "change_from_the_harmonic_%": -7.5, "first_overtone_cm⁻¹": 5845, "fundamental_with_D_cm⁻¹": 2303, "ratio_of_H's_to_D's": 1.334, "change_in_N#2–H#1_in_Å_and_energy_in_eV": ["-0.264 2.669", "-0.132 0.463", "0.000 0.000", "0.132 0.242", "0.264 0.695", "0.397 1.098", "0.529 1.338", "0.661 1.410"]}, "by_method_cm⁻¹": {"r²SCAN": 3323, "HSE06": 3405, "PBEsol": 3114, "RPBE": 3279}, "methods'_range_as_%_of_their_mean": 8.9}], "light_atoms_in_r²SCAN": [{"atom": "H#1", "neighbours_Å": {"N#2": 1.019}, "nearest_N_O_or_F_that_it_faces": "N#3, at 1.94 Å from it and 2.74 Å from N#2, with an angle of 133° at the H", "principal_axes": [{"axis": "-0.86 0.50 0.04", "force_constant_eV/Å²": 38.3, "own_wavenumber_cm⁻¹": 3214, "quartiles_cm⁻¹": [3320, 3320, 3320]}, {"axis": "0.50 0.87 0.01", "force_constant_eV/Å²": 5.13, "own_wavenumber_cm⁻¹": 1177, "quartiles_cm⁻¹": [1140, 1190, 1320]}, {"axis": "0.03 -0.03 1.00", "force_constant_eV/Å²": 0.75, "own_wavenumber_cm⁻¹": 451, "quartiles_cm⁻¹": [460, 490, 490]}], "harmonic_zero_point_energy_saved_by_D_meV": 85}], "bonds_by_method_Å": {"H#1–N#2": {"r²SCAN": 1.019, "HSE06": 1.015, "PBEsol": 1.039, "RPBE": 1.025}, "H#1···N#3": {"r²SCAN": 1.944, "HSE06": 1.955, "PBEsol": 1.947, "RPBE": 1.978}}, "host_crystal": {"primitive_cell_Å": ["2.5040 0.0000 0.0000", "-1.2520 2.1685 0.0000", "0.0000 0.0000 6.6610"], "supercell_matrices": {"96 sites": [[3, 0, 1], [-3, 0, 1], [-2, -4, -1]]}}, "run_times": ["r²SCAN relaxation, force constants and local modes, in VASP, in the small cell (96 atoms): 2,322 s on 16 vCPUs (AMD EPYC).", "HSE06 relaxation and displacements, in VASP, in the small cell (96 atoms): 1,826 s on 32 vCPUs (AMD EPYC).", "PBEsol relaxation and displacements, in VASP, in the small cell (96 atoms): 576 s on 16 vCPUs (Intel Xeon).", "RPBE relaxation and displacements, in VASP, in the small cell (96 atoms): 717 s on 16 vCPUs (AMD EPYC).", "r²SCAN single point at another spin, in VASP, in the small cell, 2 runs (96 atoms): 76 to 172 s each on 16 vCPUs (AMD EPYC)."]}